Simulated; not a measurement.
{"film": "amorphous In–Mg oxide (In:Mg = 5:1)", "defect": "one added H", "series": "Added H atoms in amorphous In–Mg oxide (In:Mg = 5:1), from site to site", "method": "Plane-wave PAW DFT in our DFT code, at the one k-point (¼, ¼, ¼) and at the film's own fixed lattice. r²SCAN found the structures, with the middle of a smooth cutoff at 330 eV in the searches and then at 540 eV. HSE06, DD-PBE0 and HISS are single points at those structures, at 510 eV. DD-PBE0 has 1/ε∞ = 0.254 of exact exchange, by the film's calculated ε∞, and HISS is a double range-separated hybrid. An even number of electrons was relaxed without spin, and then tested for a lower magnetic state in r²SCAN, but in the hybrids only at saddles with a narrow gap. \"HSE06, relaxed\" is no single point, but has each structure converged again in HSE06. At each charge DFT relaxed starting structures about the site, and for a full shell that stayed there a learned potential proposed more. The lowest form at the site was taken, which needn't be the lowest in the cell. Where hops were searched, it then settled, step by step, into any lower minimum that it reaches with its electrons kept, either over less than 0.2 eV or, if that minimum is no hop away, by a way no higher than its lowest hop. Values are for the settled form unless they say otherwise. H was searched throughout one sphere, of radius 3.5 Å about an O, so its forms lie at different places. At +1 it's a hydroxyl. At −1 it was searched as H⁻ on metal, and separately as a hydroxyl beside two electrons that metals trap within 4.2 Å of the H, and a level takes the lower of those in each method unless it says otherwise. That second search mostly began by drawing two metals together as the O between them made way, or by making room for a lone pair on any Sn, Sb or Ge. It had no learned potential, hops or settling, so how fast its form arises is unknown, and charge 0 wasn't started from it. A formation energy has the Fermi level at the conduction edge, counts O from ½O₂ and H from ½H₂ at rest, and has Kumagai and Oba's correction for a charge's images. A level (q/q′) is the Fermi level at which those charges tie. Levels are counted from the same method's conduction edge in the perfect cell, with its atoms at rest, so a negative one is in the gap and a positive one in the band. That edge is at Γ, from a 2×2×2 mesh. Electrons that spread over more than a quarter of the atoms are the band's, and give no value. Atoms' shares and charges, lengths and harmonic wavenumbers are r²SCAN's. A free energy adds the ideal gas and three modes for each atom that comes or goes, and no other change in the film's vibrations or edges. To see whether the glass itself had relaxed, each full shell's form was undone, with any missing O put back in the best of up to 25 holes. A form one hop away wasn't, and may include such a gain. It's the end of one of the lowest few hops, and others may end lower. A metal counts as bonded to O and to H within 2.65 and 2.45 Å for In and 2.65 and 2.45 Å for Mg. A bond to O is broken or made if it passes that by 0.15 Å on both sides. Coordinates are in Å from the O, the vacant site, the H or the middle of two H.", "film's_making": "The film is modelled by 6 cubic and periodic cells of 145 atoms, with no surface and no hydrogen of their own. They're fully oxidised (In at +3, Mg at +2), so no cation dopes them, and they have no carriers. A learned potential cooled each from a melt, at 30 K/ps from 1,900 to 700 K, at no pressure. Its cations began mixed at random, and cells so small can't show whether they would separate. 2 more of this film's cells were dropped for beginning to crystallise. r²SCAN relaxed the cells to zero pressure, though a cube keeps a shear stress, mostly of 1 to 2 GPa, and aged them: it put a vacancy (neutral, and +2) or a proton at each O, or a hydride beside each metal atom, relaxed, undid that and relaxed again, and kept forms that were over 0.04 eV lower with no O–O or metal–metal bond. A wider search can still find lower ones. A sputtered or ALD film isn't made so, and its structure may differ.", "known_errors": "A random sample of defects was repeated, across some tens of amorphous oxides of In or Sn with various other cations. At the same structures, 34 r²SCAN levels differed in VASP by 0.03 eV, and 70 formation energies by 0.05 (root mean squares; 2 and 4% of the gap). From each method's conduction edge, 136 levels lay on average 0.53 eV higher in r²SCAN than in the RPA with G₀W₀'s edge, and 0.38 higher in HSE06 (20 and 14% of G₀W₀'s gap). DD-PBE0's and HISS's differed from the RPA's by 2 and 4% of it (root mean squares), though their gaps are 19 and 23% wider. None of those was a one-electron level, or that of a hydroxyl's own search. At 16 sites in ten oxides with other cations than In, Ga and Zn, about 50% more starts were added to r²SCAN's search for a hydroxyl at −1. Fourteen kept their energy within 0.05 eV. One came out 0.09 eV higher, and one 0.74 lower, which lowers its level by about a third of r²SCAN's gap. The following tests are of the same methods in amorphous In–Ga–Zn oxides. At 34 sites r²SCAN's search was repeated with twice the effort and another seed. Of their 60 forms, 49 kept their energy within 0.05 eV. Seven came out lower, by up to 0.4 eV (about 30% of r²SCAN's gap), and four higher, by up to 0.75. Forms in five compositions were relaxed again in cells eight times as large, in r²SCAN at the lower cutoff and with no new search. Some bare vacancies then gave their electrons to the band, and fell by 0.4 to 1.5 eV (30% of r²SCAN's gap or more), so the small cell can hold forms that a film wouldn't. They were all three neutral ones whose filled level lay within 0.3 eV of the conduction edge, three of 13 from there to 0.7, and seven of nine at +1 within 0.6, but none of 13 deeper forms. With electrons kept at the defect, 39 levels moved by 0.05 eV (root mean square; 4% of that gap), and 81 formation energies by 0.06, but 20 others, in which more than five atoms move over 0.5 Å, by 0.18 (15%). Those tests were made before the hydroxyl was searched at −1. With about twice the starts its energy stayed within 0.05 eV at 17 of 24 sites, fell at six, by up to 0.3 eV (about 25% of r²SCAN's gap), and rose at one, by 0.4. A site then also starts from the whole cell's other minima, which lowered about one in eight, by a median of 0.3 eV and up to 1.2. Others may be missed by as much. In cells eight times as large, 20 forms with two electrons trapped beside one H were relaxed again too. Five of the nine whose filled level lay over r²SCAN's conduction edge or within 0.3 eV of it gave them to the band, but none of 11 deeper ones. With their electrons kept, their levels moved by 0.05 eV (root mean square; 3% of r²SCAN's gap). With the hydroxyl, 13 r²SCAN levels differed in VASP by 0.02 eV (2% of the gap), and 11 lay on average 0.57 eV over the RPA's, HSE06's 0.36 over, DD-PBE0's 0.04 under and HISS's 0.06 over (19, 12, 1 and 2% of G₀W₀'s gap). The correction for images puts its whole charge at the H, which by a model of two point charges lowers its level by about 0.02 eV.", "lab_check": "Nothing that this method gives for defects in this film has been checked against measurements. Against six measured amorphous oxides with Sn or Mg, HSE06's gaps were on average 31% too narrow, and HISS's and DD-PBE0's 12 and 15% off (root mean squares). What follows is of the same method in oxides of In, Ga and Zn alone. We found no measured thermodynamic level or formation energy of this defect in an amorphous film, so those and their trends with composition are unchecked. r²SCAN and HSE06 make H a shallow donor in crystalline ZnO, In₂O₃ and β-Ga₂O₃, as H or muonium is observed to be, while DD-PBE0 and HISS put its (+1/−1) level 0.3 eV under β-Ga₂O₃'s conduction edge. In dense amorphous InGaZnO₄ each method makes the lowest H⁺ stabler than the lowest H⁻ up to the conduction edge, in all eight cells, and in HSE06 no neutral atom was stable at any of 58 sites, as measured carriers and muons imply. A hydroxyl beside two trapped electrons, which was searched after that check, is stabler than the cell's lowest H⁺ at the edge in one of them in DD-PBE0 and HISS, and in none in r²SCAN or HSE06. With no bar set, H⁻'s filled level there (at the 50 or so sites where it stood out from the valence band) was on average 27% shallower in HSE06 than a measured state that grows with H but may be OH's, and 3 to 6% deeper in HISS and DD-PBE0. Five of hydrogen's harmonic wavenumbers in crystalline ZnO and In₂O₃ were 5.3% from measured ones in r²SCAN (root mean square, with the stretches' anharmonicity taken out), which just misses our bar of 5%. HSE06's gap of amorphous InGaZnO₄ is 21% under measured ones, and DD-PBE0's and HISS's are 8 to 9% over.", "cell": {"atoms": "In50 Mg10 O85", "side_Å": 12.34, "film's_density_g/cm³": 6.47}, "site": "cell 4, site 144, an O that was chosen at random, apart from its cell's others", "cell's_gap_eV": {"r²SCAN": 1.35, "HSE06": 2.25, "DD-PBE0": 2.98, "HISS": 3.13, "HSE06, relaxed": 2.3}, "calculated_static_permittivity_in_the_correction": 14.6, "charges": [{"charge": "+1", "starting_structures": "54, of which 12 went to another place or bonding", "hydrogen_is": "a hydroxyl", "hydrogen": [{"nearest_O_Å": 0.971, "next_O_Å": 2.31, "between_those_O_Å": 3.11, "nearest_O's_metals": "Mg at 2.12 Å (5 O), In at 2.17 Å (5 O), In at 2.28 Å (6 O)", "Bader_charge_e": 0.59}], "from_the_chosen_site_Å": 2.4, "film's_change": {"furthest_move": "In by 0.85 Å", "move_over_0.5_Å": "2 In and 1 O", "bonds_broken": "2 In–O", "bonds_made": "2 In–O"}, "atoms_within_3.5_Å_xyz": "H 0.00 0.00 0.00; O 0.96 -0.08 0.12; O -1.94 -0.03 1.26; In 1.08 -1.85 1.37; O -0.76 -1.99 -1.48; O -0.09 1.89 -1.87; In 1.90 1.26 -1.47; In -1.74 2.21 0.09; Mg 2.17 0.73 1.66; O 0.73 -0.05 2.87; O -2.64 0.92 -1.35; In -2.78 -1.12 -1.08; In 1.34 -2.27 -2.05; O 1.91 -0.46 -2.71; O 2.78 2.09 0.39", "H's_wavenumbers_cm⁻¹": [3656, 942, 553], "formation_energy_eV": {"r²SCAN": -1.18, "HSE06": -1.11, "DD-PBE0": -0.8, "HISS": -0.85, "HSE06, relaxed": -1.08}, "of_which_the_images'_correction_in_r²SCAN_eV": 0.1, "to_add_for_a_free_energy_eV": {"for its H, against 0.05 bar of H₂": {"100 °C": 0.43}}}, {"charge": "0", "searched_without": "any start from the hydroxyl beside trapped electrons, which with one electron may be a form too, and the lowest", "starting_structures": "2, of which 2 gave electrons to the conduction band", "no_form": "r²SCAN found none here, and the hybrids weren't tried."}, {"charge": "−1", "searched_as": "H⁻ on metal", "starting_structures": "45, of which 4 went to another place or bonding and 22 gave electrons to the conduction band", "hydrogen_is": "H on metal", "hydrogen": [{"nearest_O_Å": 2.477, "its_metals": "In at 1.81 Å (6 O), Mg at 2.07 Å (5 O)", "Bader_charge_e": -0.49}], "from_the_chosen_site_Å": 2.56, "film's_change": {"furthest_move": "O by 1.42 Å", "move_over_0.5_Å": "3 O, 1 In and 1 Mg", "bonds_broken": "4 In–O and 1 Mg–O", "bonds_made": "3 In–O and 1 Mg–O"}, "atoms_within_3.5_Å_xyz": "H 0.00 0.00 0.00; In -1.55 0.76 -0.52; Mg 1.78 -0.06 1.06; O 1.90 -1.56 -0.31; O -0.18 2.54 -0.29; O 0.03 0.53 -2.60; O 0.65 -1.37 2.24; O -2.10 -1.55 0.72; In 1.87 -0.31 -1.95; O -1.56 1.27 1.85; In -1.42 -0.72 2.59; O 2.91 0.95 -0.40; O 1.49 1.99 1.90; In 1.81 2.65 -0.58; O -2.57 -0.45 -1.99; In 1.11 -3.09 0.70", "H's_wavenumbers_cm⁻¹": [1577, 714, 694], "highest_filled_Kohn–Sham_level_with_over_8%_on_H,_where_near_or_over_the_valence_edge_eV": {"r²SCAN": -0.67, "HSE06": -1.42, "DD-PBE0": -2.13, "HISS": -2.17, "HSE06, relaxed": -1.47}, "formation_energy_eV": {"r²SCAN": 1.76, "HSE06": 1.57, "DD-PBE0": 1.25, "HISS": 1.12, "HSE06, relaxed": 1.54}, "of_which_the_images'_correction_in_r²SCAN_eV": 0.08, "to_add_for_a_free_energy_eV": {"for its H, against 0.05 bar of H₂": {"100 °C": 0.3}}}, {"charge": "−1", "searched_as": "a hydroxyl beside two trapped electrons", "starting_structures": "89, of which 60 gave electrons to the conduction band, 13 went to another place or bonding and 3 trapped their charge elsewhere in the film", "hydrogen_is": "a hydroxyl", "hydrogen": [{"nearest_O_Å": 0.987, "next_O_Å": 1.59, "between_those_O_Å": 2.53, "nearest_O's_metals": "Mg at 2.04 Å (5 O), In at 2.11 Å (6 O), In at 2.48 Å (5 O)", "Bader_charge_e": 0.6}], "trapped_electrons": {"of_the_highest_filled_level": "In with 5 O has 19% (and gains 0.58 e), In with 5 O has 18% (and gains 0.47 e)", "closest_of_those_metals": "In–In at 2.80 Å, against 3.41 in the perfect film"}, "from_the_chosen_site_Å": 3.17, "film's_change": {"furthest_move": "O by 1.62 Å", "move_over_0.5_Å": "3 O and 1 In", "bonds_broken": "4 In–O and 1 Mg–O", "bonds_made": "3 In–O and 1 Mg–O"}, "atoms_within_3.5_Å_xyz": "H 0.00 0.00 0.00; O 0.43 -0.39 -0.80; O -1.18 0.24 1.04; In -1.43 -0.68 -1.75; Mg 2.09 -1.36 -0.11; O 1.87 1.40 0.95; In -0.02 1.93 1.70; In -1.12 -1.84 1.60; In 1.86 1.50 -1.52; O 0.95 -2.54 1.18; O -1.74 -2.55 -0.36; In -0.60 2.77 -1.93; O 3.17 -0.14 -1.40", "H's_wavenumbers_cm⁻¹": [3226, 1068, 903], "trapped_electrons'_Kohn–Sham_level_eV": {"r²SCAN": -0.17, "HSE06": -0.68, "DD-PBE0": -1.36, "HISS": -1.17, "HSE06, relaxed": -0.82}, "formation_energy_eV": {"r²SCAN": 0.63, "HSE06": 0.38, "DD-PBE0": 0.07, "HISS": 0.04, "HSE06, relaxed": 0.35}, "of_which_the_images'_correction_in_r²SCAN_eV": 0.04, "to_add_for_a_free_energy_eV": {"for its H, against 0.05 bar of H₂": {"100 °C": 0.44}}, "relaxed_at_+1,_in_r²SCAN_at_the_lower_cutoff": {"over_the_form_given_at_+1_eV": 0.61, "film's_furthest_atom_from_its_first_place_Å": 0.38}}], "level_(+1/−1)_from_the_conduction_edge_eV": {"r²SCAN": 0.91, "HSE06": 0.75, "DD-PBE0": 0.44, "HISS": 0.45, "HSE06, relaxed": 0.71}, "that_level_with_each_form_at_−1_eV": {"searched as H⁻ on metal": {"r²SCAN": 1.47, "HSE06": 1.34, "DD-PBE0": 1.02, "HISS": 0.99, "HSE06, relaxed": 1.31}, "searched as a hydroxyl beside two trapped electrons": {"r²SCAN": 0.91, "HSE06": 0.75, "DD-PBE0": 0.44, "HISS": 0.45, "HSE06, relaxed": 0.71}}, "stable_charge_at_the_conduction_edge,_before_any_hop": {"r²SCAN": "+1", "HSE06": "+1", "DD-PBE0": "+1", "HISS": "+1", "HSE06, relaxed": "+1"}, "those_methods_agree_on_it": true, "notes": ["In the first form at −1, the film doesn't go back once the defect is undone, but in r²SCAN stays 0.07 eV over where it began.", "In the second form at −1, in r²SCAN, the highest filled level lies over the conduction edge or within 0.3 eV of it, so in a larger cell the band may take its electrons.", "In the second form at −1, the film doesn't go back once the defect is undone, but in r²SCAN stays 0.07 eV over where it began."], "note_on_the_runs": "A run of rough relaxations has up to four, with the time of all and the steps of the longest.", "run_times": ["rough r²SCAN relaxations of a search, in our DFT code, 57 runs (145 to 146 atoms): 74 to 2,180 s each on 4 vCPUs (AMD EPYC, Intel Xeon).", "relaxations with a learned potential, and not DFT, 2 runs (146 atoms): 6 to 7 s each on one shared H100.", "r²SCAN relaxation and single point, in our DFT code, 6 runs (145 to 146 atoms): 115 to 491 s each on 8 vCPUs (AMD EPYC, Intel Xeon).", "single points in HSE06, DD-PBE0, HISS, with the search for lower states, in our DFT code (146 atoms): 492 s on 16 vCPUs (AMD EPYC).", "HSE06 relaxation and single point, in our DFT code (146 atoms): 486 s on 16 vCPUs (Intel Xeon).", "r²SCAN force constants by finite differences, in our DFT code, 3 runs (146 atoms): 229 to 343 s each on 8 vCPUs (AMD EPYC, Intel Xeon).", "single points in HSE06, DD-PBE0, HISS, with the search for lower states, in our DFT code, 3 runs (145 to 146 atoms): 38 to 54 s each on one H100.", "HSE06 relaxation and single point, in our DFT code, 3 runs (145 to 146 atoms): 26 to 30 s each on one H100.", "the molecule H₂ in each method, in our DFT code (2 atoms): 42 s on one H200.", "single points in r²SCAN, HSE06, DD-PBE0, HISS, with the search for lower states, in our DFT code (145 atoms): 4,831 s on 32 vCPUs (Intel Xeon).", "single points in HSE06, with the search for lower states, in our DFT code (145 atoms): 760 s on 32 vCPUs (AMD EPYC)."]}